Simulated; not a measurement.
{"formula": "IrSn2", "space_group": "Fm-3m", "property": "relaxed structure and ground state", "method": {"name": "BLYP", "program": "dft", "in_general": "The crystal is relaxed with density functional theory in a plane-wave PAW code, using BLYP, a GGA functional, with spin. DFT starts from a learned potential's guess (PET-MAD or PET-OMat) where that lies near the starting structure, and from the starting structure too where the guess goes far. A few collinear magnetic orders are tried wherever a moment survives, and the relaxation keeps the starting symmetry unless such an order lowers it. All this is at 0 K, for perfectly ordered crystals, without zero-point energy, spin–orbit coupling, a Hubbard U or long-range dispersion forces."}, "values": {"volume_Å3_per_atom": 23.7, "density_g_per_cm3": 10.04, "formation_energy_eV_per_atom": -0.168, "band_gap_eV": 0.0, "magnetic_order": "none"}, "structure": {"cell": {"a": 6.576}, "sites": [["Ir", "4a", 0, 0, 0], ["Sn", "8c", 0.25, 0.25, 0.25]], "relaxed_in": "BLYP", "starting_structure": "a measured one from the Crystallography Open Database", "before_relaxation": {"space_group": "Fm-3m", "cell": {"a": 6.338}, "sites": [["Ir", "4a", 0, 0, 0], ["Sn", "8c", 0.25, 0.25, 0.25]]}}, "measured": ["Measured at an unlisted temperature: a = 6.338 Å (Wyckoff, Crystal Structures, volume 1, 1963; COD 9009019). The relaxed volume is 11.7% larger."], "notes_on_the_results": {"notes": ["Relaxed IrSn₂: space group Fm-3m, 3 atoms in the primitive cell, 23.70 Å³ per atom, 10.04 g/cm³", "Neighbours: Ir has 8 Sn at 2.85 Å [cube]. Sn has 4 Ir at 2.85 Å and 6 Sn at 3.29 Å.", "Formation energy: −0.168 eV per atom, from fcc Ir (space group Fm-3m) and grey Sn (space group Fd-3m).", "Magnetism: no moments. No lower state came from starting with parallel spins.", "Band gap (BLYP): none, so it is a metal. The density of states at the Fermi level, averaged over about 0.1 eV, is 0.48 per eV per atom."]}, "run_times": {"this_calculation": ["BLYP single point, 4 runs (3 atoms): from 4 s (5×5×5 k-mesh, spin-polarised) to 5 s (432 k-points, spin-polarised, light settings) on 4 vCPUs (Intel Xeon), summing to 17 s.", "BLYP relaxation, 2 runs (3 atoms): 4 s (8×8×8 k-mesh, 5 steps) and 20 s (14×14×14 k-mesh, 4 steps) on 4 vCPUs (Intel Xeon).", "BLYP single point with band energies (3 atoms, 9×9×9 k-mesh, bands at 108 k-points): 5 s on 4 vCPUs (Intel Xeon).", "Together these used 3.1 vCPU-minutes."]}}